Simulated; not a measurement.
{"formula": "VPd3", "space_group": "P6_3/mmc", "property": "altermagnetism and spin splitting", "method": {"name": "r²SCAN", "program": "dft", "known_error": "Its classing of a given order agreed with a second analysis for all 137 antiferromagnets in our tests, so it is as sure as the calculated order and structure."}, "notes": ["In the calculated order, spins are opposed in all of the V–V pairs at 3.87 Å and in none at 4.48 Å. The real crystal's pattern can be another.", "The remaining notes are on the crystal's structure and ground state.", "r²SCAN can give a metal moments that are too large, or that the real one lacks, and can choose the wrong order."], "structure": {"cell": {"a": 5.474, "c": 4.478}, "sites": [["V", "2c", "1/3", "2/3", 0.25], ["Pd", "6h", 0.8313, 0.6626, 0.25]], "relaxed_in": "r²SCAN", "starting_structure": "a calculated one from the Materials Project"}, "values": {"is_altermagnet": false, "largest_spin_moment_within_a_sphere_μB": 1.7}, "ground_state": {"method": "r²SCAN", "program": "dft", "energy_above_hull_meV_per_atom": 0, "magnetic_order": "antiferromagnetic"}, "notes_on_the_results": {"notes": ["It isn't an altermagnet, since an inversion takes one spin's atoms to the other's, which makes the two spins' bands the same at every k-point. None of the orders that were searched is one."]}}